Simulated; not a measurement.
{"formula": "CaCoH4", "space_group": "Cmcm", "property": "magnetic ground state among collinear orders", "method": {"name": "r²SCAN", "program": "dft", "known_error": "On metals of V to Ni other than oxides and halides in our tests, it told rightly whether a magnet has a net moment or is an antiferromagnet in 82 of 96, made strong magnets' net moments 14% too large on average, and gave moments to 13 of 22 that have no magnetic order. Its competing phases and elements may have used any of our builds. Put on one zero, their energies agreed within 0.13 meV per atom in nine of ten, but about one magnetic run in fifty ended in another state."}, "notes": ["The moments are spins alone, and a site's is that within a sphere whose radius is about 0.4 of its atom's shortest bond.", "The polarisation is averaged over about 0.1 eV.", "r²SCAN can give a metal moments that are too large, or that the real one lacks, and can choose the wrong order.", "r²SCAN puts the magnetic metals Cr, Fe and Co too low in energy beside many of their compounds, so this crystal's energy above the hull may be too high."], "caution": "Some of these results are doubtful; see the notes after them.", "values": {"magnetic_order": "ferromagnetic", "kind_of_order_is_decided_in_this_method": true, "net_moment_μB_per_formula_unit": 1.0, "magnetisation_T": 0.23, "site_moments_μB": {"Co": 0.83}, "spin_polarisation_at_fermi_level_percent": 100, "whole_band_gap_of_the_insulating_spin_eV": 1.83, "list_of_orders": [{"order": "parallel spins", "energy_meV_per_magnetic_atom": 0}, {"order": "spins opposed in none of the Co–Co pairs at 3.27 Å, none at 3.50 Å, half at 4.80 Å and all at 6.20 Å", "energy_meV_per_magnetic_atom": 25}, {"order": "spins opposed in 1/4 of the Co–Co pairs at 3.27 Å, none at 3.50 Å, 1/4 at 4.80 Å and half at 6.20 Å", "energy_meV_per_magnetic_atom": 49}, {"order": "spins opposed in half of the Co–Co pairs at 3.27 Å, none at 3.50 Å, half at 4.80 Å and all at 6.20 Å", "energy_meV_per_magnetic_atom": 79}, {"order": "spins opposed in all of the Co–Co pairs at 3.27 Å, all at 3.50 Å, 1/4 at 4.80 Å and half at 6.20 Å (0.5 μB on Co)", "energy_meV_per_magnetic_atom": 145}]}, "structure": {"cell": {"a": 3.498, "b": 11.898, "c": 4.857}, "sites": [["Ca", "4c", 0, 0.3658, 0.25], ["Co", "4c", 0, 0.0922, 0.25], ["H", "4a", 0, 0, 0], ["H", "4c", 0, 0.586, 0.25], ["H", "8f", 0, 0.1859, 0.0254]], "relaxed_in": "r²SCAN", "starting_structure": "a calculated one from the Alexandria database"}, "ground_state": {"method": "r²SCAN", "program": "dft", "energy_above_hull_meV_per_atom": 44}, "notes_on_the_results": {"notes": ["By their coarse meshes of k-points, the list's energies can be several meV off.", "This is the lowest state found from 11 collinear starts. The list's distances and energies, per Co, are from rougher runs with fewer k-points, on the structure relaxed from parallel spins. With the two compared states relaxed and with the full k-points, the best other state lies 25 meV per Co higher. The list leaves out further states, from +85 up.", "It is a half-metal, with its gap in the minority spin."]}}